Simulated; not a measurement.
{"subject": "A step of wet etching: the Si–O bond of Si(C(CH₃)₃)(CH₃)₂–OSiH₃, attacked in water by OH⁻, with 3 further water molecules", "context": "The cluster is a free molecule that stands for one site of a silylated oxide or low-k film, with no lattice to hold it. The etchant is met in TMAH, KOH and ammonia baths. Clusters and etchants are crossed systematically, so this needn't be a workable etch, and one step's rate isn't a film's etch rate.", "cluster_smiles": "CC(C)(C)[Si:1](C)(C)[O:2][SiH3]", "etchant_smiles": "[OH-:3]", "numbered_atoms": "1 is the centre, 2 leaves it, and 3 or an atom like it attacks. Protons on N, O, S and halogens are free to move, so the names are of the starting forms.", "total_charge": -1, "method": {"search": "A learned potential (OrbMol-v2), with a correction for the solvent that we fitted to DFT, searched at random for the complexes, intermediates and saddles, with protons passing directly or by way of the other molecules. It kept only paths on which the named etchant breaks the named bond, though a water may bind the centre too, and which leave the cluster's other bonds whole. So an attack by another of the molecules, on another bond or on a capping group may be faster. Most of that search ran on a quicker network that we taught to copy the potential, which then refined the lowest. All structures are closed shells, so no path by way of radicals, or of the solid's own electrons and holes, was searched.", "structures_and_vibrations": "B3LYP-D4 in PySCF, in a C-PCM continuum of water with SMD's radii (but at least 2 Å for metals), then converged the lowest candidates, followed each saddle downhill to both its ends by relaxations in short steps, and gave the vibrations, by differences of its forces. Its basis is def2-SVP on H to F, and def2-TZVP on heavier atoms without the main groups' f functions, with diffuse functions on N, chalcogens and halogens. Every structure, vibration and energy here is from DFT or beyond. ", "energies": "Final energies are single points by PySCF, in the def2-TZVPD basis with density fitting, in SMD's continuum of water at 25 °C, with SMD18's radii for Br and I and at least 2 Å for each metal. Elements past Kr have def2's scalar-relativistic core potentials, and there is no other relativity, no spin–orbit coupling and no counterpoise correction. The second continuum is C-PCM, with 1.2 times the van der Waals radii (1.32 Å for H, and at least 2.4 Å for metals) and no surface tensions. The values in a vacuum are on the same structures. There most ions with two or more negative charges don't bind their last electrons, which only the basis holds in. CCSD(T) is a composite estimate of its basis limit in a vacuum, with ωB97M-V's solvation energy added: Hartree–Fock in quadruple zeta, MP2's correlation extrapolated from triple and quadruple zeta (both by PySCF), and Psi4's DLPNO-CCSD(T) less its local MP2 in triple zeta, with its normal cut-offs, but for a tight one on pairs and looser ones on triples. The bases are jun-cc-pV(n+d)Z for H, B to F and Al to Cl, cc-pwCVnZ for the d block, and aug-cc-pwCVnZ less its highest diffuse shell for the heavier p block, with core potentials from Cu on. The d block's outer cores and the heavier p block's d shells are correlated, and other cores are frozen. On 14 small reactions of ours, the local approximation was 0.014 eV (0.6% of their mean size) from canonical CCSD(T) on average, and at most 0.04 eV (3%), and bound every complex a little too weakly.", "charges_and_bond_orders": "Charges, Wiberg's bond orders (both in intrinsic atomic orbitals) and frontier levels are ωB97M-V's in SMD. Atoms are numbered by their lines in that point's own structure, and angles are in degrees.", "free_energies": "A free energy adds to each method's energy the zero-point and thermal terms of a rigid rotor and harmonic oscillator, with Grimme's free-rotor entropy for soft modes, at 1 mol/L. Each state is the lowest arrangement that was found for it, with no symmetry number or entropy of conformers, so values are for one bond. Changes of conformer and of hydrogen bonds, the moves of protons away from an intermediate's centre or within the reactants' and products' complexes, and a metal's uptake of water are all taken to be fast.", "barriers_and_rates": "The barrier is the largest rise in free energy along the path, from the separate reactants, their complex, or any intermediate that is reached before that rise's top. B3LYP-D4, with estimated thermal terms, judges which minima off the path are so reached. But where such a minimum seemed deep enough to raise the barrier, and its way in lay within about 30 kJ/mol of that top, ωB97M-V at 25 °C settles it for all methods. Every method's barrier is along the path that is lowest by ωB97M-V, which needn't be its own lowest. Rates are Eyring's, with no tunnelling or recrossing. The continuum is that of pure water at 25 °C at every temperature, which is a rough stand-in for a hot or concentrated bath, and its own entropy is counted in the energy. Bringing molecules together costs a gas's entropy here, so a barrier from the separate reactants probably grows too fast with temperature, by roughly 15 kJ/mol in 100 K, and these rates give no reliable activation energy."}, "known_errors": "These calculations missed their check against measurements, in every method. On 31 measured rates of molecules in water, ωB97M-V's barriers are 13 kJ/mol (17%) off on average, which is over a hundredfold in rate. It orders 49 of 53 clearly different pairs of molecules' rates rightly, but its differences are about as far off as the measured ones are large. Against 19 etch rates of Si, Ge and their compounds, each taken as one site's barrier, it's 27 kJ/mol (30%) off, and orders only 16 of 21 clear pairs rightly, so it doesn't predict selectivities. Its 22 activation energies are 30 kJ/mol (51%) too low on average. No molecule tested an oxidation, fluoride's attack on Si, or any bond of Si or Ge but Si–O, and nothing tested HfO₂, ZrO₂, a low-k film or any III–V compound but AlN. For Si–O bonds, ωB97M-V's barriers are 13 kJ/mol (19%) too high on average for four methylsiloxanes with H₃O⁺ and OH⁻, but 30 (30%) too low against six etch rates of silica. Water's own path also runs in such a bath, so a barrier above water's doesn't mean that this etchant slows the step. In our own tests, three new searches in place of the one, with an earlier and less thorough way of following them up, moved 102 barriers by 4 kJ/mol (6%) on average, 13 of them by over 10, and by at most 26. Converging and vibrating the structures again in a triple-zeta basis on every atom moved 21 smaller cases' barriers by 1.2 kJ/mol (1.4%) on average, and by at most 4. The forces leave out the grid's response. Adding it, on a finer grid, moved 34 structures' free energies by 0.3 kJ/mol on average (0.4% of a typical barrier), and by at most 3.", "separate_reactants": {"about": "The zero of every level is the cluster alone at 1 mol/L, and the etchant together with its waters at 1 mol/L, each in the continuum.", "cluster": {"centre": "Si5", "centre's_charge": 1.55, "centre's_neighbours": [{"atoms": "Si5–O8", "group": "O(Si), which leaves", "length_ang": 1.67, "bond_order": 0.71, "charge": -1.0, "hydrogen_bonds_accepted": 0}, {"atoms": "Si5–C2", "group": "C(C)(C)(C)", "length_ang": 1.896, "bond_order": 0.76, "charge": -0.34, "angle_from_the_leaving_atom": 108}, {"atoms": "Si5–C6", "group": "CH₃", "length_ang": 1.864, "bond_order": 0.84, "charge": -0.9, "angle_from_the_leaving_atom": 106}, {"atoms": "Si5–C7", "group": "CH₃", "length_ang": 1.866, "bond_order": 0.83, "charge": -0.91, "angle_from_the_leaving_atom": 108}], "highest_filled_eV": -9.351, "lowest_empty_eV": 0.947}, "etchant_with_its_waters": {"molecules": "OH⁻ + 3 H₂O", "highest_filled_eV": -9.85}}, "mechanism": "associative: the centre takes a new group, and the bond breaks afterwards", "lowest_path_found": [{"point": "the reactants' complex", "molecules": "Si₂C₆H₁₈O + OH⁻ + 3 H₂O", "free_energy_at_25_C_kJ_per_mol": {"ωB97M-V": 32.2, "PBE0-D3(BJ)": 33.6, "r²SCAN-D4": 30.8, "LC-ωPBE-D3(BJ)": 35.3, "ωB97M-V in C-PCM": 40.8}, "energy_without_thermal_terms_by_ωB97M-V_kJ_per_mol": -29.3, "centre": "Si5", "centre's_charge": 1.53, "centre's_neighbours": [{"atoms": "Si5–O8", "group": "O(Si), which leaves", "length_ang": 1.69, "bond_order": 0.69, "charge": -0.98, "hydrogen_bonds_accepted": 2}, {"atoms": "Si5–C2", "group": "C(C)(C)(C)", "length_ang": 1.894, "bond_order": 0.77, "charge": -0.33, "angle_from_the_leaving_atom": 108}, {"atoms": "Si5–C6", "group": "CH₃", "length_ang": 1.863, "bond_order": 0.85, "charge": -0.9, "angle_from_the_leaving_atom": 107}, {"atoms": "Si5–C7", "group": "CH₃", "length_ang": 1.861, "bond_order": 0.85, "charge": -0.9, "angle_from_the_leaving_atom": 106}], "imaginary_modes_counted_as_real_per_cm": ["18i"]}, {"point": "saddle 1", "what": "Between the two ends of its descents, Si5–O13 forms.", "unstable_mode_per_cm": "129i", "that_mode_mostly_changes": ["Si5–O13"], "free_energy_at_25_C_kJ_per_mol": {"ωB97M-V": 86.0, "PBE0-D3(BJ)": 94.8, "r²SCAN-D4": 85.8, "LC-ωPBE-D3(BJ)": 97.9, "ωB97M-V in C-PCM": 85.8}, "energy_without_thermal_terms_by_ωB97M-V_kJ_per_mol": 15.0, "centre": "Si5", "centre's_charge": 1.49, "centre's_neighbours": [{"atoms": "Si5–O8", "group": "O(Si), which leaves", "length_ang": 1.756, "bond_order": 0.57, "charge": -1.03, "hydrogen_bonds_accepted": 0}, {"atoms": "Si5–C2", "group": "C(C)(C)(C)", "length_ang": 1.934, "bond_order": 0.77, "charge": -0.31, "angle_from_the_leaving_atom": 101}, {"atoms": "Si5–C6", "group": "CH₃", "length_ang": 1.885, "bond_order": 0.84, "charge": -0.87, "angle_from_the_leaving_atom": 93}, {"atoms": "Si5–C7", "group": "CH₃", "length_ang": 1.888, "bond_order": 0.83, "charge": -0.87, "angle_from_the_leaving_atom": 96}, {"atoms": "Si5–O13", "group": "OH", "length_ang": 2.351, "bond_order": 0.21, "charge": -0.88, "hydrogen_bonds_accepted": 2, "angle_from_the_leaving_atom": 169}]}, {"point": "intermediate 1", "what": "an adduct", "molecules": "Si₂C₆H₁₉O₂⁻ + 3 H₂O", "free_energy_at_25_C_kJ_per_mol": {"ωB97M-V": 78.2, "PBE0-D3(BJ)": 88.7, "r²SCAN-D4": 80.4, "LC-ωPBE-D3(BJ)": 90.4, "ωB97M-V in C-PCM": 76.6}, "energy_without_thermal_terms_by_ωB97M-V_kJ_per_mol": 2.6, "centre": "Si5", "centre's_charge": 1.48, "centre's_neighbours": [{"atoms": "Si5–O8", "group": "O(Si), which leaves", "length_ang": 1.842, "bond_order": 0.48, "charge": -1.04, "hydrogen_bonds_accepted": 0}, {"atoms": "Si5–C2", "group": "C(C)(C)(C)", "length_ang": 1.945, "bond_order": 0.75, "charge": -0.31, "angle_from_the_leaving_atom": 95}, {"atoms": "Si5–C6", "group": "CH₃", "length_ang": 1.899, "bond_order": 0.81, "charge": -0.87, "angle_from_the_leaving_atom": 90}, {"atoms": "Si5–C7", "group": "CH₃", "length_ang": 1.905, "bond_order": 0.81, "charge": -0.86, "angle_from_the_leaving_atom": 90}, {"atoms": "Si5–O12", "group": "OH", "length_ang": 1.964, "bond_order": 0.4, "charge": -0.84, "hydrogen_bonds_accepted": 2, "angle_from_the_leaving_atom": 170}]}, {"point": "saddle 2", "what": "Between the two ends of its descents, Si5–O8 breaks.", "unstable_mode_per_cm": "108i", "that_mode_mostly_changes": ["Si5–O8"], "free_energy_at_25_C_kJ_per_mol": {"ωB97M-V": 86.5, "PBE0-D3(BJ)": 99.0, "r²SCAN-D4": 90.5, "LC-ωPBE-D3(BJ)": 100.5, "ωB97M-V in C-PCM": 87.6}, "energy_without_thermal_terms_by_ωB97M-V_kJ_per_mol": 7.0, "centre": "Si5", "centre's_charge": 1.47, "centre's_neighbours": [{"atoms": "Si5–O8", "group": "O(Si), which leaves", "length_ang": 2.234, "bond_order": 0.25, "charge": -1.05, "hydrogen_bonds_accepted": 1}, {"atoms": "Si5–C2", "group": "C(C)(C)(C)", "length_ang": 1.934, "bond_order": 0.77, "charge": -0.31, "angle_from_the_leaving_atom": 95}, {"atoms": "Si5–C6", "group": "CH₃", "length_ang": 1.891, "bond_order": 0.84, "charge": -0.85, "angle_from_the_leaving_atom": 81}, {"atoms": "Si5–C7", "group": "CH₃", "length_ang": 1.888, "bond_order": 0.83, "charge": -0.87, "angle_from_the_leaving_atom": 83}, {"atoms": "Si5–O13", "group": "OH", "length_ang": 1.801, "bond_order": 0.55, "charge": -0.9, "hydrogen_bonds_accepted": 1, "angle_from_the_leaving_atom": 166}]}, {"point": "the products' complex", "molecules": "SiC₆H₁₆O + SiH₃O⁻ + 3 H₂O", "free_energy_at_25_C_kJ_per_mol": {"ωB97M-V": 4.6, "PBE0-D3(BJ)": 4.0, "r²SCAN-D4": -0.8, "LC-ωPBE-D3(BJ)": 10.7, "ωB97M-V in C-PCM": 4.9}, "energy_without_thermal_terms_by_ωB97M-V_kJ_per_mol": -63.9, "centre": "Si5", "centre's_charge": 1.54, "centre's_neighbours": [{"atoms": "Si5–O8", "group": "O(Si), which leaves", "length_ang": 3.77, "bond_order": 0, "charge": -1.03, "hydrogen_bonds_accepted": 3}, {"atoms": "Si5–C2", "group": "C(C)(C)(C)", "length_ang": 1.903, "bond_order": 0.76, "charge": -0.33}, {"atoms": "Si5–C6", "group": "CH₃", "length_ang": 1.868, "bond_order": 0.84, "charge": -0.9}, {"atoms": "Si5–C7", "group": "CH₃", "length_ang": 1.871, "bond_order": 0.82, "charge": -0.91}, {"atoms": "Si5–O11", "group": "OH", "length_ang": 1.668, "bond_order": 0.76, "charge": -0.91, "hydrogen_bonds_accepted": 1}]}], "barrier": {"at_25_C_kJ_per_mol": {"ωB97M-V": 86.5, "PBE0-D3(BJ)": 99.0, "r²SCAN-D4": 90.5, "LC-ωPBE-D3(BJ)": 100.5, "ωB97M-V in C-PCM": 87.6}, "range_over_the_methods_kJ_per_mol": 14.0, "that_range_as_percent_of_ωB97M-V's_barrier": 16, "by_ωB97M-V_it_runs": "from the separate reactants to saddle 2", "its_parts_by_ωB97M-V_kJ_per_mol": {"energy_in_a_vacuum": -51.5, "the_continuum": 58.5, "zero_point_energy": 18.7, "thermal_enthalpy": -4.7, "minus_T_times_entropy": 65.4}, "the_same_rise_by_the_structures'_B3LYP-D4_kJ_per_mol": 110.0}, "rates": [{"celsius": 25, "barrier_by_ωB97M-V_kJ_per_mol": 86.5, "log10_of_the_rate_per_second_with_1_mol_per_L_of_etchant": {"ωB97M-V": -2.4, "PBE0-D3(BJ)": -4.6, "r²SCAN-D4": -3.1, "LC-ωPBE-D3(BJ)": -4.8, "ωB97M-V in C-PCM": -2.5}, "log10_of_the_dilute_rate_constant_from_the_separate_reactants_by_ωB97M-V_L_per_mol_s": -2.4}, {"celsius": 80, "barrier_by_ωB97M-V_kJ_per_mol": 98.1, "log10_of_the_rate_per_second_with_1_mol_per_L_of_etchant": {"ωB97M-V": -1.6, "PBE0-D3(BJ)": -3.5, "r²SCAN-D4": -2.2, "LC-ωPBE-D3(BJ)": -3.7, "ωB97M-V in C-PCM": -1.8}}], "net_reaction": {"about": "That bond's reaction with the neutral reagent, between separate molecules in the continuum with no explicit water, each at 1 mol/L but for water, which is pure. Against eight measured equilibria, ωB97M-V's net reactions are 28 kJ/mol (109%) too favourable for the four in which HF replaces a borate's OH, and 6 (47%) off on average for the rest.", "smiles": "CC(C)(C)[Si](C)(C)O[SiH3] + O >> CC(C)(C)[Si](C)(C)O + O[SiH3]", "free_energy_at_25_C_kJ_per_mol": {"ωB97M-V": 8.1, "PBE0-D3(BJ)": 9.0, "r²SCAN-D4": 7.3, "LC-ωPBE-D3(BJ)": 11.3, "CCSD(T)": 9.4, "ωB97M-V in C-PCM": 8.9}, "energy_without_thermal_terms_by_ωB97M-V_kJ_per_mol": 23.8}, "other_saddles_or_held_points": {"about": "These are the structures' own B3LYP-D4 energies, with no thermal terms, above the reactants' complex. None is on the paths above.", "list": [{"between": ["the reactants' complex", "the products' complex"], "is_a_saddle": true, "energy_kJ_per_mol": 84.9, "changing_bonds_ang": ["Si–O 2.52"]}]}, "starts_in_the_search": 10005, "series": ["Si(CH₃)₂R–OSiH₃, in which what changes is the group R on the centre", "Si(C(CH₃)₃)(CH₃)₂–OSiH₃ with each etchant"], "structures_ang": {"the separate cluster": ["C 1.562 0.671 -1.296", "C 0.723 -0.469 -0.688", "C 1.554 -1.193 0.389", "C 0.338 -1.471 -1.793", "Si -0.854 0.246 0.084", "C -1.933 1.071 -1.192", "C -1.810 -1.057 1.018", "O -0.410 1.438 1.165", "Si 0.315 1.786 2.587", "H 1.009 1.217 -2.077", "H 1.873 1.401 -0.532", "H 2.480 0.265 -1.761", "H 1.006 -2.042 0.830", "H 2.486 -1.592 -0.051", "H 1.847 -0.519 1.211", "H -0.228 -0.988 -2.606", "H -0.276 -2.300 -1.402", "H 1.246 -1.915 -2.241", "H -2.323 0.333 -1.911", "H -1.379 1.838 -1.755", "H -2.795 1.558 -0.705", "H -2.095 -1.886 0.350", "H -1.218 -1.476 1.847", "H -2.733 -0.627 1.439", "H -0.334 2.983 3.178", "H 0.195 0.650 3.537", "H 1.756 2.078 2.376"], "the reactants' complex": ["C -3.148 0.743 -0.123", "C -1.715 1.276 -0.333", "C -1.665 2.758 0.082", "C -1.333 1.147 -1.820", "Si -0.525 0.251 0.726", "C -0.768 0.561 2.547", "C -0.651 -1.565 0.338", "O 1.055 0.711 0.342", "Si 2.012 2.056 0.413", "O 1.980 -0.738 -2.097", "O 2.887 -2.917 -0.937", "O 2.884 -1.531 1.291", "O 0.963 -4.664 -0.834", "H -3.459 0.803 0.933", "H -3.865 1.341 -0.713", "H -3.247 -0.306 -0.446", "H -0.663 3.198 -0.055", "H -2.361 3.350 -0.538", "H -1.953 2.902 1.135", "H -0.324 1.543 -2.020", "H -2.043 1.717 -2.446", "H -1.357 0.100 -2.162", "H -0.068 -0.054 3.136", "H -1.794 0.295 2.851", "H -0.599 1.618 2.807", "H -0.507 -1.764 -0.735", "H 0.107 -2.134 0.900", "H -1.644 -1.944 0.628", "H 1.869 2.847 -0.832", "H 3.416 1.608 0.554", "H 1.636 2.897 1.575", "H 1.608 -0.258 -1.338", "H 2.361 -1.581 -1.689", "H 3.750 -3.234 -1.237", "H 2.931 -2.089 0.447", "H 2.281 -0.807 1.054", "H 0.214 -4.136 -0.522", "H 1.735 -4.000 -0.884"], "saddle 1": ["C -0.668 2.085 -1.314", "C -1.172 0.650 -1.060", "C -2.711 0.720 -0.988", "C -0.796 -0.244 -2.257", "Si -0.438 -0.098 0.565", "C 0.340 -1.811 0.452", "C -0.006 1.147 1.917", "O -1.889 -0.711 1.342", "Si -3.118 -0.339 2.322", "O 3.228 -0.409 1.706", "O 4.484 -2.024 -0.196", "O 3.031 -0.613 -2.118", "O 1.718 0.455 -0.191", "H 0.415 2.123 -1.497", "H -0.891 2.752 -0.466", "H -1.167 2.509 -2.205", "H -3.057 1.366 -0.165", "H -3.169 -0.271 -0.855", "H -3.109 1.149 -1.926", "H -1.228 0.161 -3.191", "H 0.292 -0.312 -2.395", "H -1.184 -1.269 -2.135", "H 0.733 -2.093 1.444", "H 1.158 -1.894 -0.273", "H -0.439 -2.548 0.196", "H 0.719 1.915 1.618", "H -0.920 1.658 2.263", "H 0.411 0.608 2.785", "H -4.371 -0.989 1.847", "H -3.382 1.125 2.410", "H -2.866 -0.820 3.711", "H 2.652 -0.896 2.313", "H 2.597 -0.044 0.975", "H 4.020 -1.616 -0.964", "H 2.409 -1.135 -2.645", "H 4.100 -1.533 0.567", "H 1.813 1.417 -0.210", "H 2.460 -0.168 -1.381"], "intermediate 1": ["C 0.176 2.454 -0.826", "C -0.884 1.376 -0.527", "C -2.109 2.109 0.057", "C -1.294 0.714 -1.857", "Si -0.253 -0.009 0.683", "C 0.221 0.588 2.423", "C -0.036 -1.782 0.020", "O -1.924 -0.462 1.309", "Si -3.176 -1.431 1.036", "O 3.163 -1.562 1.391", "O 2.501 -0.292 -2.235", "O 1.634 0.214 0.186", "O 3.942 -2.445 -1.162", "H 0.563 2.919 0.098", "H 1.033 2.056 -1.387", "H -0.268 3.263 -1.434", "H -1.886 2.557 1.040", "H -2.973 1.445 0.185", "H -2.414 2.932 -0.617", "H -2.091 -0.033 -1.715", "H -1.673 1.470 -2.571", "H -0.443 0.205 -2.340", "H -0.651 0.958 2.984", "H 0.643 -0.259 2.993", "H 0.989 1.378 2.411", "H 0.835 -1.922 -0.634", "H 0.073 -2.472 0.876", "H -0.929 -2.109 -0.536", "H -2.957 -2.822 1.538", "H -3.541 -1.564 -0.407", "H -4.393 -0.918 1.732", "H 2.570 -2.176 1.847", "H 1.734 -0.529 -2.777", "H 2.117 -0.070 -1.325", "H 1.970 1.082 0.447", "H 2.553 -0.875 0.970", "H 3.720 -2.245 -0.224", "H 3.456 -1.743 -1.651"], "saddle 2": ["C -1.159 0.667 2.744", "C -0.403 1.218 1.513", "C 0.983 1.660 2.013", "C -1.165 2.448 0.983", "Si -0.369 -0.142 0.138", "C -0.807 0.359 -1.632", "C 0.501 -1.723 0.693", "O 1.673 0.395 -0.590", "Si 2.334 1.732 -1.189", "O 2.195 -1.633 -2.183", "O -0.021 -3.146 -2.963", "O -2.379 -2.719 -1.484", "O -2.025 -0.812 0.369", "H -0.693 -0.252 3.138", "H -1.144 1.415 3.557", "H -2.215 0.447 2.526", "H 0.871 2.318 2.894", "H 1.543 2.230 1.260", "H 1.607 0.804 2.315", "H -0.638 2.922 0.141", "H -1.276 3.209 1.778", "H -2.178 2.183 0.637", "H -1.895 0.354 -1.796", "H -0.430 1.364 -1.870", "H -0.350 -0.337 -2.351", "H 0.478 -2.475 -0.111", "H 1.549 -1.565 0.981", "H -0.037 -2.154 1.553", "H 1.421 2.916 -1.214", "H 3.546 2.181 -0.429", "H 2.796 1.553 -2.604", "H 2.786 -2.214 -1.682", "H 0.712 -2.581 -2.626", "H 1.990 -0.868 -1.554", "H -0.800 -2.946 -2.399", "H -2.577 -3.536 -1.003", "H -2.153 -1.247 1.224", "H -2.272 -2.023 -0.774"], "the products' complex": ["C -0.990 -0.972 -1.666", "C -0.691 -1.813 -0.411", "C 0.594 -2.629 -0.645", "C -1.868 -2.775 -0.155", "Si -0.463 -0.682 1.102", "C -0.244 -1.684 2.663", "C -1.922 0.475 1.288", "O 1.354 1.865 -1.001", "Si 2.388 1.414 -2.155", "O 1.754 3.960 0.542", "O 0.940 0.207 0.953", "O -1.048 2.730 -1.728", "O 1.448 2.257 2.762", "H -0.182 -0.255 -1.881", "H -1.097 -1.626 -2.551", "H -1.926 -0.398 -1.564", "H 0.464 -3.312 -1.506", "H 0.855 -3.247 0.230", "H 1.455 -1.979 -0.866", "H -2.809 -2.233 0.034", "H -1.680 -3.434 0.709", "H -2.032 -3.423 -1.036", "H 0.585 -2.403 2.570", "H -1.159 -2.249 2.903", "H -0.025 -1.019 3.514", "H -2.002 1.164 0.433", "H -1.814 1.081 2.203", "H -2.867 -0.087 1.362", "H 1.737 1.296 -3.497", "H 3.011 0.083 -1.876", "H 3.518 2.380 -2.323", "H 1.606 3.186 -0.085", "H 1.001 4.551 0.391", "H 1.067 0.826 0.161", "H -0.149 2.380 -1.462", "H 1.257 1.458 2.219", "H 1.558 2.955 2.078", "H -1.625 1.953 -1.709"]}, "run_times": ["search by a learned potential (OrbMol-v2) plus a model of solvation (38 atoms): 1,081 s on 32 vCPUs (AMD EPYC).", "convergence of saddles, with the descents to their ends, by B3LYP-D4 in C-PCM water, in PySCF, 3 runs (38 atoms): 923 to 1,972 s each on 16 vCPUs (AMD EPYC).", "relaxation of the lowest candidates by B3LYP-D4 in C-PCM water, in PySCF, 3 runs (38 atoms): 605 to 1,126 s each on 16 vCPUs (AMD EPYC, Intel Xeon).", "vibrations by B3LYP-D4 in C-PCM water, in PySCF, 5 runs (38 atoms): 1,083 to 1,502 s each on 32 vCPUs (AMD EPYC, Intel Xeon).", "def2-TZVPD single points in PySCF, in four functionals in SMD water, and in ωB97M-V also in C-PCM and a vacuum, 7 runs (38 atoms): 913 to 1,132 s each on 8 vCPUs (AMD EPYC).", "search by a learned potential (OrbMol-v2) plus a model of solvation, 3 runs (11 to 27 atoms): 37 to 463 s each on 16 vCPUs (AMD EPYC, Intel Xeon).", "relaxation of the lowest candidates by B3LYP-D4 in C-PCM water, in PySCF, 2 runs (24 to 27 atoms): 75 to 249 s each on 8 vCPUs (AMD EPYC).", "vibrations by B3LYP-D4 in C-PCM water, in PySCF, 2 runs (24 to 27 atoms): 417 to 743 s each on 16 vCPUs (AMD EPYC).", "relaxation of the lowest candidates by B3LYP-D4 in C-PCM water, in PySCF, 3 runs (3 to 11 atoms): 17 to 108 s each on 4 vCPUs (AMD EPYC).", "vibrations by B3LYP-D4 in C-PCM water, in PySCF, 3 runs (3 to 11 atoms): 7 to 101 s each on 4 vCPUs (AMD EPYC).", "search by a learned potential (OrbMol-v2) plus a model of solvation, 2 runs (3 to 6 atoms): 10 to 18 s each on 4 vCPUs (AMD EPYC).", "def2-TZVPD single points in PySCF, in four functionals in SMD water, and in ωB97M-V also in C-PCM and a vacuum, 5 runs (3 to 27 atoms): 18 to 646 s each on 4 vCPUs (AMD EPYC)."]}